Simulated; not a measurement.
{"formula": "SrZrGeO5", "space_group": "C2/c", "property": "band gap", "method": {"name": "HSE06, without phonons or spin–orbit coupling, but for the values that name the coupling", "program": "dft"}, "structure": {"cell": {"a": 6.985, "b": 9.364, "c": 7.526, "beta": 113.27}, "sites": [["Sr", "4e", 0, 0.3311, 0.25], ["Zr", "4a", 0, 0, 0], ["Ge", "4e", 0, 0.6822, 0.25], ["O", "4e", 0, 0.0754, 0.25], ["O", "8f", 0.1017, 0.2104, 0.6155], ["O", "8f", 0.184, 0.4344, 0.9128]], "relaxed_in": "r²SCAN", "starting_structure": "a calculated one from the Alexandria database"}, "values": {"band_gap_eV": 5.49, "gap_type": "direct", "valence_top_at": "Γ", "conduction_bottom_at": "Γ", "least_direct_gap_eV": 5.49, "band_gap_with_spin_orbit_eV": 5.49}, "ground_state": {"method": "r²SCAN", "program": "dft", "energy_above_hull_meV_per_atom": 0, "band_gap_eV": 4.35, "magnetic_order": "none"}, "notes_on_the_results": {"notes": ["Spin–orbit coupling doesn't change the gap in r²SCAN on this structure, and so is taken not to change HSE06's."], "on_the_method": {"known_error": "In our tests on crystals other than halides to which it gave 4 to 6 eV, HSE06 missed 14 measured band gaps by 0.4 eV on average, nearly always too narrow, and 28 edges of absorption by as much, either way."}}, "run_times": {"this_property": ["HSE06 single point with band energies (16 atoms, 24 k-points, bands at 2 k-points): 25 s on 16 vCPUs (AMD EPYC).", "r²SCAN+SOC single point with band energies (16 atoms, 45 k-points, with a search for the band edges over many further k-points): 18 s on 16 vCPUs (AMD EPYC).", "Together these used 11 vCPU-minutes.", "Of these, the runs added for a study of the band edges with spin–orbit coupling (methods run: r²SCAN+SOC) used 4.8 vCPU-minutes.", "A calculation may also rest on runs that weren't added for it."]}}